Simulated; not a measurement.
{"formula": "SrCaGe2O6", "space_group": "C2/c", "property": "spin–orbit splittings at the band edges", "method": {"name": "r²SCAN with spin–orbit coupling", "program": "dft", "known_error": "In our tests on 11 semiconductors with no atom heavier than tellurium, r²SCAN's split-off energies were typically 5% under the measured ones (in Carrier and Wei, arXiv:cond-mat/0403409), while its gaps are usually too narrow, and its spin splittings have had only one test against measurement (Sakano et al., arXiv:1205.3005)."}, "notes": ["The bands, and so the gap, were made self-consistent with spin–orbit coupling, with no atom moved.", "The crystal has an inversion, which with time reversal keeps every level twofold, so no band's spins are split.", "Coordinates of k are in the reciprocal axes of the conventional cell.", "The remaining notes are on the crystal's structure and ground state.", "The gap in r²SCAN is typically 20 to 30% too narrow, by our tests."], "structure": {"cell": {"a": 10.411, "b": 10.349, "c": 5.386, "beta": 98.54}, "sites": [["Sr", "4e", 0, 0.1025, 0.25], ["Ca", "4e", 0, 0.6972, 0.25], ["Ge", "8f", 0.2086, 0.4114, 0.273], ["O", "8f", 0.1213, 0.2848, 0.1356], ["O", "8f", 0.1241, 0.1035, 0.6796], ["O", "8f", 0.1575, 0.4486, 0.575]], "relaxed_in": "r²SCAN", "starting_structure": "a calculated one from the Alexandria database"}, "values": {"r²SCAN_gap_without_the_coupling_eV": 3.61, "r²SCAN_gap_with_the_coupling_eV": 3.61, "valence_top_at": "zone-boundary point k = (0, 1, 0)", "conduction_bottom_at": "Γ", "valence_spin_splitting_meV": 0, "valence_spin_splitting_coefficient_α_eV_Å": 0, "conduction_spin_splitting_meV": 0, "conduction_spin_splitting_coefficient_α_eV_Å": 0}, "ground_state": {"method": "r²SCAN", "program": "dft", "energy_above_hull_meV_per_atom": 63, "magnetic_order": "none"}, "notes_on_the_results": {"notes": ["Without the coupling, neither edge is a threefold level that lies clear of the other bands, so no split-off energy is given."]}, "run_times": {"this_property": ["r²SCAN+SOC single point with band energies (20 atoms, 30 k-points, with a search for the band edges over many further k-points): 22 s on 16 vCPUs (AMD EPYC)."]}}